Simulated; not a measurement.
{"formula": "Cs3AuTe", "space_group": "P2_1/m", "property": "Mössbauer parameters", "of": {"nucleus": "197Au"}, "method": {"name": "r²SCAN+rVV10", "program": "dft", "known_error": "Those of linear gold(I) were 11 to 38% too small, and those of square-planar gold(III) up to 1.9 mm/s off, most of all where the measured one is near zero."}, "notes": ["Spin–orbit coupling is left out, which can move the gradients at and beside Au and Te. In our tests it moved some heavy elements' by next to nothing, and Bi's in Bi₂Se₃ by over half.", "The line was fitted to shifts from −1.47 to +2.45 mm/s, so one outside that range may be further off.", "The remaining notes are on the crystal's structure and ground state.", "Without spin–orbit coupling, a narrow gap in r²SCAN+rVV10 of a compound of Sb, Te, Hg or Tl can be too wide as well as too narrow."], "caution": "The crystal's structure or ground state is in some doubt; see the notes after the results.", "structure": {"cell": {"a": 9.406, "b": 5.383, "c": 9.89, "beta": 114.28}, "sites": [["Cs", "2e", 0.0554, 0.25, 0.2119], ["Cs", "2e", 0.3197, 0.25, 0.9177], ["Cs", "2e", 0.6423, 0.25, 0.4191], ["Au", "2e", 0.0465, 0.25, 0.555], ["Te", "2e", 0.6712, 0.25, 0.8194]], "relaxed_in": "r²SCAN+rVV10", "starting_structure": "a calculated one from the Alexandria database"}, "values": {"sites": {"Au": {"isomer_shift_mm_per_s": null, "quadrupole_splitting_mm_per_s": -2.87, "Vzz_1e21_V_per_m2": -25.2, "asymmetry": 0.67, "Vzz_axis": "along b"}}}, "ground_state": {"method": "r²SCAN+rVV10", "program": "dft", "energy_above_hull_meV_per_atom": 17, "magnetic_order": "none"}, "notes_on_the_results": {"notes": ["The parameters are for atoms at rest. Velocities are for the γ ray of 77.3 keV. The splitting has the sign of eQVzz, for the ground level's tabulated quadrupole moment Q of +547 mb (Stone, IAEA, INDC(NDS)-0833, 2021).", "At Au the isomer shift comes out as +6.81 mm/s.", "By Löwdin's projections in the DFT code, Au's d orbitals hold 9.78 electrons, and dxy + dx²−y² − (dxz + dyz)/2 − dz² is +0.01, with z along the axis of Vzz. These counts move charge from anions to cations, so they compare only between sites with like neighbours, and to about 0.03 electron. A positive imbalance makes Vzz more positive, but uneven p orbitals, which aren't counted, often outweigh it.", "The isomer shift is against a source in Pt, from the density at the nucleus by a straight line that is fitted to the measured shifts of 12 sites. It misses those by nearly a fifth of their range, so the shift isn't given as a value.", "The remaining notes are on the crystal's structure and ground state.", "Another structure of this formula, one built by analogy with a form of Cs₃AgTe, in space group P6_3/m, lies 13 meV per atom below the crystal."]}, "run_times": {"this_property": ["r²SCAN+rVV10 single point with electric field gradients (10 atoms, 96 k-points): 35 s on 4 vCPUs (Intel Xeon).", "r²SCAN+rVV10 single point (10 atoms, 96 k-points): 16 s on 16 vCPUs (Intel Xeon).", "Together these used 6.6 vCPU-minutes."]}}